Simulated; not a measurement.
{"formula": "TlZnAsO4", "space_group": "P2_1", "property": "elastic stiffness", "method": {"name": "r²SCAN, from the stresses under strains of about 1% with the atoms relaxed, at 0 K", "program": "dft", "known_error": "In our tests of r²SCAN on semiconductors and insulators without moments, the bulk modulus was typically 6% from the measured one (167 crystals), and the shear modulus 4%, mostly too high (57)."}, "notes": ["The constants are the independent ones, in Voigt's notation, with x along a and y in the plane of a and b.", "The first three moduli are a polycrystal's, as Hill's means of Reuss's and Voigt's bounds, and they give the sound speeds and the Debye temperature. The hydrostatic bulk modulus is a single crystal's, in the limit of zero pressure. The minimum conductivity is Cahill's estimate of what vibrations alone would carry in the same solid fully disordered, at high temperature, and isn't the crystal's.", "An elastically stable crystal can still have unstable vibrations.", "The values leave out spin–orbit coupling.", "The remaining notes are on the crystal's structure and ground state.", "The gap in r²SCAN is typically 20 to 30% too narrow, by our tests.", "With spin–orbit coupling a gap in r²SCAN is usually too narrow, so it needn't be nearer the real one than the gap without."], "structure": {"cell": {"a": 8.949, "b": 5.645, "c": 8.924, "beta": 91.25}, "sites": [["Tl", "2a", 0.0023, 0, 0.3243], ["Tl", "2a", 0.4972, 0.9659, 0.1874], ["Zn", "2a", 0.172, 0.9521, 0.9268], ["Zn", "2a", 0.3218, 0.4826, 0.4012], ["As", "2a", 0.19, 0.4561, 0.0647], ["As", "2a", 0.313, 0.9817, 0.6009], ["O", "2a", 0.0209, 0.4902, 0.9776], ["O", "2a", 0.1713, 0.3922, 0.2483], ["O", "2a", 0.1799, 0.8779, 0.716], ["O", "2a", 0.2772, 0.2717, 0.5661], ["O", "2a", 0.2853, 0.2378, 0.9782], ["O", "2a", 0.2854, 0.7117, 0.0415], ["O", "2a", 0.3015, 0.8231, 0.44], ["O", "2a", 0.4821, 0.9533, 0.6875]], "relaxed_in": "r²SCAN", "starting_structure": "a calculated one from the Materials Project"}, "values": {"bulk_modulus_GPa": 42.2, "shear_modulus_GPa": 17.3, "young_modulus_GPa": 45.6, "poisson_ratio": 0.32, "elastically_stable": true, "elastic_constants_GPa": {"C11": 67.0, "C12": 27.7, "C13": 35.9, "C22": 85.3, "C23": 27.8, "C33": 50.7, "C44": 20.7, "C55": 18.5, "C66": 14.4, "C15": -3.1, "C25": 2.5, "C35": -2.0, "C46": 1.1}, "density_g_per_cm3": 6.02, "hydrostatic_bulk_modulus_GPa": 41.5, "bulk_modulus_bounds_GPa": [41.5, 42.9], "shear_modulus_bounds_GPa": [16.4, 18.2], "universal_anisotropy_index": 0.56, "bulk_over_shear_modulus": 2.44, "young_moduli_along_x_y_z_GPa": [40.4, 67.7, 29.1], "linear_compressibilities_along_x_y_z_per_TPa": [5.99, 5.68, 12.4], "longitudinal_sound_speed_km_per_s": 3.29, "transverse_sound_speed_km_per_s": 1.69, "mean_sound_speed_km_per_s": 1.9, "debye_temperature_K": 224, "minimum_lattice_thermal_conductivity_W_per_m_K": 0.58}, "ground_state": {"method": "r²SCAN", "program": "dft", "energy_above_hull_meV_per_atom": 0, "magnetic_order": "none"}, "run_times": {"this_property": ["r²SCAN relaxation in a fixed cell for the elastic constants, 3 runs (28 atoms, 48 k-points): from 20 s (1 step) to 48 s (5 steps) on 16 vCPUs, summing to 98 s.", "r²SCAN relaxation in a fixed cell for the elastic constants, 4 runs (28 atoms, 48 k-points): from 5 s (5 steps) to 6 s (6 steps) on one H100 GPU, summing to 20 s.", "r²SCAN relaxation in a fixed cell for the elastic constants, 2 runs (28 atoms, 48 k-points, 5 steps): 3.3 to 5.2 min each on 4 vCPUs (Intel Xeon).", "Together these used 60 vCPU-minutes and 20 s of an H100."]}}